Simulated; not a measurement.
{"formula": "Ac2MgRhO6", "space_group": "P2_1/c", "property": "Bader charges", "method": {"name": "r²SCAN, with Bader's analysis of the density", "program": "our DFT code", "known_error": "In our tests on over 100 crystals, our DFT code's and VASP's mean charges of an element differed by 0.01 e in the median, and by about 0.3 e at most, in perchlorates, where our DFT code's match a calculation with all the electrons."}, "notes": ["A Bader charge is not an oxidation state: in a salt it's usually smaller, and in an alloy it also counts how the atoms share the space.", "Our own script averages the atoms' charges, and gives any maximum of the density on a bond between two like atoms of a non-metal or metalloid to those atoms.", "Electrons between the atoms, as in an electride, count as an atom's unless the density has a maximum there.", "The values leave out spin–orbit coupling.", "The remaining notes are on the crystal's structure and ground state.", "Without a U, r²SCAN can turn an insulating oxide or halide with moments into a metal.", "The magnetic orders were compared without spin–orbit coupling, which is strong on Rh, and can change which is lowest.", "r²SCAN can give a metal moments that are too large, or that the real one lacks, and can choose the wrong order."], "values": {"mean_charges_e": {"Mg": 1.76, "Rh": 1.58, "Ac": 2.28, "O": -1.32}, "mean_basin_volumes_Å3": {"Mg": 4.3, "Rh": 10.3, "Ac": 20.1, "O": 12.1}}, "structure": {"cell": {"a": 5.72, "b": 5.638, "c": 9.767, "beta": 125.91}, "sites": [["Mg", "2a", 0, 0, 0], ["Rh", "2d", 0.5, 0, 0.5], ["Ac", "4e", 0.253, 0.0059, 0.75], ["O", "4e", 0.1976, 0.0009, 0.2538], ["O", "4e", 0.2753, 0.7419, 0.0324], ["O", "4e", 0.2907, 0.2479, 0.0292]], "relaxed_in": "r²SCAN", "starting_structure": "a calculated one from the Alexandria database"}, "ground_state": {"method": "r²SCAN", "program": "our DFT code", "energy_above_hull_meV_per_atom": 0, "magnetic_order": "ferromagnetic"}, "run_times": {"this_property": ["Our DFT code, r²SCAN single point with Bader charges (20 atoms, 400 k-points, spin-polarised): 96 s on 16 vCPUs (Intel Xeon)."]}}